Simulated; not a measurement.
{"material": "amorphous SiO₂/largely crystalline HfO₂ with an oxide layer of 75% Ti and 25% Nb", "family": "dipole layers between amorphous silica and largely crystalline hafnia", "design": {"dopant": "Ti", "codopant": "Nb", "share": 25}, "added_cations_1e14_per_cm2": {"Nb": 1.81, "Ti": 5.44}, "method": "Learned potentials made this structure. NEP89 quenched the two films, and PET-MAD relaxed them, and then, with every mass set to 25 u, melted the middle of the stack at 5000 K, held it at 3200 K for 4.5 ps, cooled it to 1400 K in 9 ps and then to 100 K, and relaxed it. r²SCAN at 500 eV (PAW, Γ point, dipole correction) then relaxed it for up to 12 steps, towards 0.12 eV/Å. Atoms tagged 0 stayed where the potentials put them, and those tagged 2 moved as one body. The undoped stacks' and crystalline oxides' values were calculated beforehand in the DFT code, with the same PAW files. A threshold shift is the vacuum step of a blank, which is the same stack with a layer of HfO₂, less this stack's.", "check_against_measurements": "This method missed its check: for six elements, differences between mean shifts were 0.32 V off, where 0.25 was allowed and predicting no change gives 0.44. That supports a large change's direction, and not its size. The other quantities are unchecked. No measured shift was compared for Nb. Measured with Ti alone, in other stacks: about +0.25 V for 1 nm of its oxide (Maeng et al., Applied Physics Letters 96, 082905, 2010).", "limits": "There is no silicon channel, gate metal or fixed charge, and the layer was put at the interface by hand. The potentials have no explicit long-range electrostatics. PET-MAD's energies favour large dipoles more than r²SCAN's do, so it probably exaggerates differences between layers. The slab's free faces can set its gap. The melt's height is fixed by an assumed volume for each oxide, which the added thickness mostly repeats.", "note": "This is one small glass. Its step scatters from glass to glass by 0.6 to 1.2 V, depending on the layer, so only the mean of many is a prediction. A state's shares are as the DFT code divides it among the atoms, and another division would give other shares.", "zero_of_the_shifts": "The blank only adds HfO₂ to HfO₂, which should shift nothing, yet its vacuum step lies 0.26 ± 0.05 V from that of the stack with no layer, for an unknown cause. So the zero of these shifts is unsure by about that much, and those from the blank were mostly more negative than the measured ones. This layer's mean shift is negative from the blank and positive from the stack with no layer, so the calculation doesn't show which way it moves a threshold.", "threshold_shift_of_all_cells_V": {"mean": -0.107, "standard_error": 0.066, "cells": 125, "mean_from_the_stack_with_no_layer": 0.155}, "r2SCAN": {"vacuum_step_hafnia_less_silica_eV": -1.077, "slab_gap_eV": 2.872, "highest_filled_state_shares": {"O": 0.95, "Si": 0.0, "Hf": 0.05, "Ti": 0.0, "Nb": 0.0}, "lowest_empty_state_shares": {"O": 0.25, "Si": 0.0, "Hf": 0.02, "Ti": 0.72, "Nb": 0.01}, "threshold_shift_V": -0.926, "largest_force_left_eV_per_angstrom": 0.099, "dopants": {"Nb": {"effective_coordination_number": 4.86, "oxygen_bond_angstrom": 1.929, "share_of_its_oxygens_on_Si": 0.33, "share_of_its_oxygens_on_Hf": 0.33}, "Ti": {"effective_coordination_number": 5.14, "oxygen_bond_angstrom": 1.943, "share_of_its_oxygens_on_Si": 0.36, "share_of_its_oxygens_on_Hf": 0.44}}, "Si_O_Si_bridges": 42, "oxygens_on_one_Si": 12, "O_O_bonds": 0}, "structure_from_the_learned_potentials": {"cell_angstrom": [10.5, 10.5, 30.0], "elements": "O O Si O Si Si Si O O O O Si O O O O O O O Si O Si O Si O Si Si O O Si O Si O O O O O Si O O Si O Si Si O O Si O O O O Si Si O O O Si O Si O O O O O O O O Si O Si Si O Hf O O Hf O Hf O O Hf O Hf O O O O O Hf Hf O O Hf O O O O Hf O O Hf O O O O O O O Hf Hf O O O O Hf O Hf O Hf Hf O O Hf Hf Hf O O Hf O O Hf O Hf O O O O Hf O Hf O O O O O Ti O O Ti O O O O O Nb O O Ti Nb O O O Ti O O Ti O Ti O", "tags": "0111000110110110100101010110110110111100010001011111101100011000100111012211111112222121122112112121121111221221212222211222112122222111221121211111111111111111111111111", "positions_angstrom": [[1.367, 3.552, 9.344], [0.088, 5.822, 11.226], [6.898, 4.808, 9.862], [6.692, 2.743, 13.133], [2.68, 0.043, 7.549], [1.785, 3.06, 7.847], [7.221, 2.867, 6.232], [4.658, 9.27, 13.554], [8.982, 9.77, 11.27], [1.906, 1.447, 7.781], [6.48, 8.834, 11.624], [5.007, 8.472, 12.201], [5.672, 4.278, 8.936], [6.698, 7.88, 14.827], [4.941, 6.963, 12.89], [3.459, 10.0, 8.895], [2.452, 4.363, 14.225], [0.466, 3.497, 6.922], [2.461, 7.602, 8.874], [1.643, 1.155, 12.946], [6.526, 1.433, 5.831], [10.41, 6.863, 12.572], [8.234, 2.994, 7.585], [7.42, 9.946, 10.884], [9.153, 5.465, 6.855], [5.619, 5.54, 12.468], [10.053, 3.583, 17.121], [6.089, 9.77, 7.065], [6.702, 0.884, 11.174], [7.39, 3.913, 14.048], [8.081, 5.749, 9.173], [0.104, 9.566, 11.179], [0.087, 4.692, 16.067], [5.876, 3.805, 6.445], [0.366, 1.863, 13.736], [0.517, 8.278, 12.06], [6.146, 5.745, 10.957], [0.986, 4.436, 10.782], [10.291, 7.312, 8.168], [7.688, 7.738, 7.643], [4.943, 3.433, 7.756], [8.428, 9.813, 14.371], [8.811, 6.591, 7.976], [9.366, 3.856, 6.702], [3.839, 0.305, 6.401], [3.883, 8.503, 11.036], [5.399, 0.698, 6.798], [2.713, 2.321, 12.543], [2.406, 4.717, 11.49], [9.01, 3.79, 13.774], [0.725, 6.307, 13.854], [9.852, 2.762, 12.85], [7.338, 2.25, 11.726], [5.242, 8.067, 8.855], [7.446, 3.49, 10.667], [0.182, 3.337, 11.617], [3.756, 8.474, 9.426], [8.5, 3.417, 5.313], [6.584, 8.789, 8.233], [6.88, 5.314, 13.435], [8.92, 7.315, 13.201], [1.533, 9.385, 7.252], [3.312, 3.668, 7.546], [7.314, 9.8, 9.282], [7.003, 3.909, 15.587], [0.505, 9.265, 9.645], [5.182, 1.82, 7.988], [8.268, 8.164, 14.468], [8.818, 1.765, 12.144], [3.02, 3.914, 12.773], [1.046, 8.33, 8.431], [0.989, 0.335, 11.699], [8.536, 9.595, 23.153], [5.038, 0.531, 24.68], [10.115, 8.83, 18.871], [1.727, 0.138, 19.387], [8.558, 9.335, 20.958], [5.063, 5.876, 18.434], [8.438, 6.819, 20.794], [1.541, 9.322, 20.914], [10.388, 2.573, 20.519], [10.284, 5.463, 22.871], [1.532, 4.344, 23.157], [3.286, 0.207, 22.868], [3.284, 5.454, 22.862], [10.21, 6.127, 19.058], [10.286, 0.212, 22.86], [6.5, 4.178, 18.985], [1.609, 5.301, 19.166], [6.786, 6.93, 24.253], [1.534, 0.529, 24.681], [1.5, 4.11, 20.9], [5.132, 0.462, 18.832], [1.531, 2.971, 24.631], [6.66, 9.568, 19.104], [7.361, 1.533, 16.035], [5.031, 2.973, 24.635], [8.317, 5.39, 19.258], [3.284, 2.929, 22.675], [4.995, 6.776, 20.35], [6.776, 2.804, 20.545], [8.533, 5.783, 24.687], [5.08, 1.892, 17.345], [1.625, 1.572, 20.902], [1.206, 7.236, 16.714], [8.566, 1.586, 20.798], [10.284, 8.186, 22.674], [6.785, 8.184, 22.67], [6.696, 8.047, 20.495], [10.286, 6.933, 24.259], [5.035, 5.781, 24.676], [3.059, 6.815, 18.66], [10.286, 2.936, 22.673], [8.559, 4.092, 20.838], [3.286, 6.928, 24.25], [3.285, 8.18, 22.666], [10.287, 1.679, 24.255], [6.787, 0.212, 22.863], [6.786, 1.677, 24.258], [3.392, 2.795, 20.619], [7.074, 1.602, 18.787], [8.536, 0.53, 24.681], [1.535, 9.594, 23.152], [3.286, 1.678, 24.259], [10.251, 7.723, 20.573], [5.069, 3.93, 21.148], [8.535, 8.225, 24.626], [3.381, 8.023, 20.54], [5.034, 8.222, 24.624], [8.537, 2.971, 24.628], [5.035, 4.34, 23.156], [6.786, 5.459, 22.865], [8.536, 4.346, 23.158], [3.847, 9.481, 16.069], [8.568, 3.977, 17.686], [9.978, 2.131, 16.405], [1.537, 8.223, 24.625], [5.036, 9.594, 23.152], [5.098, 1.5, 20.517], [8.508, 0.107, 19.354], [1.537, 5.782, 24.682], [8.79, 10.123, 17.248], [6.78, 2.932, 22.677], [4.975, 4.291, 17.018], [3.241, 7.089, 15.313], [6.576, 3.081, 17.176], [10.392, 0.978, 19.139], [3.608, 9.49, 19.096], [3.451, 3.192, 17.368], [1.59, 6.787, 20.66], [9.166, 7.796, 15.824], [5.047, 9.193, 21.139], [1.756, 9.59, 17.492], [2.336, 0.17, 14.003], [8.892, 0.665, 15.719], [2.375, 4.67, 17.015], [4.894, 7.384, 17.073], [3.058, 7.953, 17.052], [10.44, 8.671, 16.921], [4.58, 4.326, 12.673], [0.334, 10.055, 15.646], [0.387, 3.566, 18.597], [1.561, 5.548, 15.321], [3.122, 1.598, 18.867], [3.468, 4.179, 19.129], [2.291, 0.162, 15.806], [6.926, 6.738, 18.746], [4.846, 8.098, 14.982], [2.566, 1.833, 16.297]]}, "structure_after_r2SCAN": {"cell_angstrom": [10.5, 10.5, 30.0], "elements": "O O Si O Si Si Si O O O O Si O O O O O O O Si O Si O Si O Si Si O O Si O Si O O O O O Si O O Si O Si Si O O Si O O O O Si Si O O O Si O Si O O O O O O O O Si O Si Si O Hf O O Hf O Hf O O Hf O Hf O O O O O Hf Hf O O Hf O O O O Hf O O Hf O O O O O O O Hf Hf O O O O Hf O Hf O Hf Hf O O Hf Hf Hf O O Hf O O Hf O Hf O O O O Hf O Hf O O O O O Ti O O Ti O O O O O Nb O O Ti Nb O O O Ti O O Ti O Ti O", "tags": "0111000110110110100101010110110110111100010001011111101100011000100111012211111112222121122112112121121111221221212222211222112122222111221121211111111111111111111111111", "positions_angstrom": [[1.367, 3.552, 9.344], [0.379, 5.751, 11.156], [6.944, 4.748, 9.833], [7.002, 2.624, 13.154], [2.68, 0.043, 7.549], [1.785, 3.06, 7.847], [7.221, 2.867, 6.232], [4.924, 9.106, 13.529], [9.057, 9.643, 11.292], [1.906, 1.447, 7.781], [6.582, 8.678, 11.528], [5.128, 8.328, 12.145], [5.672, 4.278, 8.936], [7.074, 7.698, 14.675], [5.101, 6.812, 12.863], [3.459, 10.0, 8.895], [2.747, 4.121, 14.085], [0.466, 3.497, 6.922], [2.461, 7.602, 8.874], [1.854, 0.99, 12.846], [6.526, 1.433, 5.831], [10.732, 6.725, 12.529], [8.234, 2.994, 7.585], [7.506, 9.85, 10.884], [9.153, 5.465, 6.855], [5.812, 5.394, 12.454], [10.634, 3.158, 16.987], [6.089, 9.77, 7.065], [6.846, 0.79, 11.263], [7.707, 3.824, 14.014], [8.081, 5.749, 9.173], [0.179, 9.475, 11.196], [0.52, 4.351, 15.951], [5.876, 3.805, 6.445], [0.518, 1.617, 13.665], [0.704, 8.2, 12.038], [6.277, 5.697, 10.952], [1.234, 4.38, 10.779], [10.291, 7.312, 8.168], [7.688, 7.738, 7.643], [4.943, 3.433, 7.756], [8.912, 9.528, 14.208], [8.811, 6.591, 7.976], [9.366, 3.856, 6.702], [3.839, 0.305, 6.401], [3.94, 8.426, 11.041], [5.399, 0.698, 6.798], [2.925, 2.136, 12.396], [2.726, 4.586, 11.362], [9.304, 3.727, 13.662], [1.101, 6.17, 13.777], [10.094, 2.642, 12.78], [7.522, 2.181, 11.684], [5.242, 8.067, 8.855], [7.481, 3.408, 10.604], [0.576, 3.288, 11.733], [3.756, 8.474, 9.426], [8.5, 3.417, 5.313], [6.584, 8.789, 8.233], [7.066, 5.187, 13.43], [9.208, 7.018, 13.095], [1.533, 9.385, 7.252], [3.312, 3.668, 7.546], [7.314, 9.8, 9.282], [7.517, 3.806, 15.58], [0.505, 9.265, 9.645], [5.182, 1.82, 7.988], [8.647, 7.912, 14.353], [9.069, 1.778, 11.906], [3.291, 3.714, 12.626], [1.046, 8.33, 8.431], [1.109, 0.239, 11.62], [9.125, 9.084, 22.919], [5.627, 0.019, 24.446], [10.534, 8.371, 18.639], [2.324, -0.288, 19.185], [9.127, 8.856, 20.733], [5.619, 5.486, 18.178], [8.978, 6.344, 20.583], [2.112, 8.845, 20.666], [10.965, 2.095, 20.312], [10.872, 4.951, 22.638], [2.12, 3.832, 22.923], [3.875, -0.304, 22.634], [3.873, 4.943, 22.628], [10.761, 5.659, 18.877], [10.875, -0.299, 22.626], [7.032, 3.749, 18.758], [2.169, 4.855, 18.988], [7.374, 6.419, 24.02], [2.122, 0.018, 24.447], [2.09, 3.633, 20.701], [5.703, 0.034, 18.541], [2.12, 2.46, 24.397], [7.226, 9.132, 18.869], [8.052, 1.37, 15.78], [5.619, 2.461, 24.401], [8.865, 4.937, 19.064], [3.872, 2.417, 22.441], [5.562, 6.316, 20.101], [7.348, 2.329, 20.313], [9.121, 5.271, 24.453], [5.658, 1.503, 17.09], [2.222, 1.108, 20.689], [1.641, 6.86, 16.634], [9.124, 1.115, 20.568], [10.873, 7.674, 22.44], [7.373, 7.672, 22.436], [7.264, 7.598, 20.251], [10.874, 6.421, 24.025], [5.624, 5.27, 24.442], [3.605, 6.379, 18.455], [10.875, 2.425, 22.439], [9.122, 3.617, 20.619], [3.874, 6.416, 24.016], [3.874, 7.669, 22.432], [10.875, 1.168, 24.021], [7.375, -0.3, 22.629], [7.374, 1.166, 24.024], [3.979, 2.333, 20.384], [7.63, 1.16, 18.542], [9.125, 0.018, 24.447], [2.124, 9.083, 22.918], [3.874, 1.166, 24.025], [10.793, 7.252, 20.348], [5.655, 3.442, 20.912], [9.123, 7.713, 24.393], [3.946, 7.559, 20.32], [5.623, 7.711, 24.39], [9.126, 2.46, 24.395], [5.623, 3.828, 22.922], [7.374, 4.947, 22.631], [9.124, 3.835, 22.925], [4.328, 9.186, 15.984], [9.145, 3.447, 17.576], [10.704, 1.713, 16.29], [2.126, 7.711, 24.391], [5.625, 9.082, 22.918], [5.674, 1.021, 20.252], [9.07, -0.343, 19.124], [2.126, 5.27, 24.448], [9.336, 9.837, 17.003], [7.369, 2.421, 22.444], [5.445, 3.914, 16.798], [3.626, 6.809, 15.218], [7.139, 2.697, 17.007], [10.973, 0.507, 18.952], [4.154, 9.011, 18.832], [3.973, 2.833, 17.15], [2.152, 6.327, 20.46], [9.549, 7.469, 15.678], [5.615, 8.714, 20.897], [2.207, 9.226, 17.298], [2.631, -0.026, 13.8], [9.529, 0.395, 15.476], [2.848, 4.288, 16.837], [5.389, 7.058, 16.871], [3.528, 7.612, 16.96], [10.884, 8.304, 16.721], [4.859, 4.103, 12.572], [0.831, 9.648, 15.411], [0.986, 3.123, 18.435], [1.93, 5.291, 15.226], [3.712, 1.152, 18.63], [4.029, 3.752, 18.918], [2.774, -0.191, 15.599], [7.491, 6.301, 18.494], [5.235, 7.829, 14.867], [3.101, 1.454, 16.084]]}, "run_times": ["melt and quench of 2 cells with the learned potential PET-MAD, 64 runs (169 atoms): 2,472 to 5,498 s each on 4 vCPUs (AMD EPYC, Intel Xeon).", "r²SCAN relaxation, 127 runs (169 atoms): 113 to 826 s each on 16 vCPUs (AMD EPYC, Intel Xeon).", "HSE06 single point, 4 runs (169 atoms): 507 to 950 s each on 16 vCPUs (AMD EPYC, Intel Xeon)."]}